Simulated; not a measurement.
{"material": "amorphous Al₂O₃ on monolayer WS₂", "family": "amorphous insulators on monolayer channels", "design": {"channel": "WS2", "host": "Al", "guest": null, "share": 0.3, "nitrogen": 0}, "what": "one periodic stack of amorphous Al₂O₃ and monolayer WS₂, with two interfaces", "formula": "Al54W12H8O85S24", "method": "A stack is periodic, with one perfect trigonal prismatic sheet of 12 formula units between the two faces of a film of the insulator. The film was melted and quenched alone by the learned potential PET-MAD, with every mass set to 25 u, and four hydrogens on each face, which extra anions balance (two H₂O in an oxide). Restraints kept it within 21 Å, the anions apart, and each hydrogen on an anion near its face. That potential, with D3's dispersion, laid the sheet on the film and set the stack's height. Then r²SCAN+rVV10 relaxed its atoms for up to about eight steps at Γ, and r²SCAN at one other k-point lined up the sheet and the film's middle by the potentials at their atoms. The insulator's edges are medians over 6 cells of the glass alone, which PET-MAD quenched and r²SCAN relaxed. They are from PBE0 with 1/ε∞ of exact exchange, in one snapshot of PET-MAD's zero-point and 300 K vibrations. The sheet is cut from the 2H crystal, as r²SCAN+rVV10 relaxes that. Its edges are the free sheet's in HSE06, each moved as spin–orbit coupling moves r²SCAN's. The code is our DFT code, but for the crystal, the spin–orbit shifts and the glass's ε∞, which are VASP's.", "check_against_measurements": {"summary": "This method failed its check, against 20 barriers for holes by photoemission on MoS₂ and WS₂ of one or more layers. A change of insulator was 1.31 eV off (root mean square), where 0.5 was allowed and predicting no change gives 1.28. The values were 1.0 eV off, and the worst, one each of TiO₂ and ZnO, 2.5 eV. Three changes of channel on silica were 0.95 eV off, against 0.57. Six conduction edges by internal photoemission were from 0.4 eV too low to 1.4 eV too high. These figures are from before hydrogen was tethered to the anions in the melt. The channel's gap, which the barrier for electrons subtracts, is unchecked, as are the density, the permittivity and the bonds.", "properties": {}}, "caveats": ["The barriers rest on the dipoles of the film's faces, which the potential and the assumed amount of hydrogen set, and the standard errors leave that out. The potential feels no long-range field, and nothing keeps a film unpolarised. So a stack's barriers are for the film's middle, between faces whose own can differ by 2 eV. An insulator that is grown on a sheet may meet it quite differently, and its screening of the sheet's gap isn't included.", "A stack has a gap if r²SCAN gives it over 0.3 eV at its one k-point. The others are averaged in, and the mean is unsound if they are the majority.", "By our own rule, a cell is partly crystallised if its cations' strongest Bragg peak is over half a perfect crystal's. Glassy ones have 0.15 to 0.4 of it, and some lie between.", "The hybrid's gaps of these glasses can miss those of real films by about 2 eV either way. Silica's is 9.9 eV against a measured 8.9 (Afanas'ev and Stesmans, 2000).", "The quick quench leaves defects in some films, such as molecules of water, or silicon with under four anions."], "against_photoemission": "In this design's mean, the barrier for holes is 0.54 eV above one group's measured value.", "this_stack": {"electron_barrier_ev": 2.206, "hole_barrier_ev": 2.954, "r2scan_gap_at_one_k_point_ev": 2.457}, "mean_of_all_stacks": {"electron_barrier_ev": 1.828, "hole_barrier_ev": 3.332, "percent_with_a_gap": 100.0}, "partly_crystallised": false, "strongest_bragg_peak_of_the_cations": 0.265, "closest_pair_across_without_hydrogen": {"atoms": "S–O", "angstrom": 3.0}, "hydrogens_on_no_anion": 0, "quench_ps": 14.4, "structure_from_learned_potential": {"lattice_angstrom": [[10.97, 0.0, 0.0], [-5.485, 9.5, 0.0], [0.0, 0.0, 24.936]], "sites_fractional": [["W", 0.18, 0.6602, 0.0558], ["S", 0.8489, 0.3278, 0.994], ["S", 0.8472, 0.3272, 0.1186], ["W", 0.3471, 0.9938, 0.0558], ["S", 0.0127, 0.6594, 0.9931], ["S", 0.013, 0.6604, 0.1185], ["W", 0.1811, 0.1605, 0.0557], ["S", 0.8477, 0.8279, 0.9926], ["S", 0.8461, 0.8265, 0.118], ["W", 0.3475, 0.4946, 0.0553], ["S", 0.0145, 0.1607, 0.9939], ["S", 0.0138, 0.1602, 0.1185], ["W", 0.5138, 0.827, 0.0558], ["S", 0.1796, 0.4934, 0.9931], ["S", 0.1815, 0.4944, 0.1185], ["W", 0.5143, 0.3268, 0.0549], ["S", 0.1805, 0.9941, 0.993], ["S", 0.1804, 0.9942, 0.1184], ["W", 0.6804, 0.661, 0.0548], ["S", 0.3469, 0.3271, 0.9927], ["S", 0.3494, 0.3286, 0.1172], ["W", 0.8469, 0.9931, 0.0557], ["S", 0.5133, 0.6608, 0.9924], ["S", 0.514, 0.6604, 0.118], ["W", 0.6806, 0.1606, 0.0558], ["S", 0.3464, 0.8263, 0.9934], ["S", 0.3474, 0.8275, 0.1184], ["W", 0.8472, 0.4939, 0.0558], ["S", 0.5136, 0.1594, 0.9931], ["S", 0.5145, 0.1617, 0.1181], ["W", 0.0133, 0.8268, 0.0555], ["S", 0.6812, 0.4932, 0.9923], ["S", 0.6793, 0.4947, 0.1171], ["W", 0.0146, 0.3276, 0.0563], ["S", 0.681, 0.9945, 0.993], ["S", 0.6805, 0.9941, 0.1183], ["Al", 0.8743, 0.1696, 0.6465], ["O", 0.8482, 0.0994, 0.3939], ["O", 0.9718, 0.5684, 0.3959], ["O", 0.9135, 0.6088, 0.4909], ["O", 0.0589, 0.3887, 0.3931], ["Al", 0.6145, 0.8339, 0.7975], ["Al", 0.4385, 0.2466, 0.5325], ["Al", 0.712, 0.5786, 0.4732], ["Al", 0.8771, 0.4256, 0.774], ["Al", 0.7199, 0.6621, 0.8067], ["Al", 0.6695, 0.26, 0.449], ["O", 0.9982, 0.3289, 0.2791], ["O", 0.9882, 0.8525, 0.7094], ["Al", 0.9089, 0.9573, 0.73], ["O", 0.0468, 0.173, 0.3297], ["O", 0.5571, 0.2502, 0.3095], ["O", 0.4706, 0.8167, 0.6691], ["Al", 0.6843, 0.7982, 0.5173], ["O", 0.2102, 0.6121, 0.8374], ["O", 0.8157, 0.8695, 0.3316], ["Al", 0.6504, 0.8808, 0.316], ["O", 0.3284, 0.6726, 0.3896], ["O", 0.4598, 0.7925, 0.7623], ["O", 0.2246, 0.5438, 0.7267], ["O", 0.3223, 0.0479, 0.5454], ["Al", 0.9154, 0.6774, 0.5551], ["O", 0.0796, 0.5483, 0.5912], ["O", 0.3457, 0.5459, 0.6426], ["Al", 0.6348, 0.4044, 0.2739], ["O", 0.6813, 0.0483, 0.3034], ["O", 0.01, 0.3456, 0.6563], ["O", 0.2516, 0.3848, 0.8059], ["O", 0.4876, 0.0894, 0.7245], ["O", 0.9949, 0.617, 0.7742], ["O", 0.3062, 0.495, 0.5393], ["O", 0.0273, 0.6444, 0.6703], ["Al", 0.1119, 0.1, 0.4791], ["O", 0.219, 0.0713, 0.6403], ["O", 0.562, 0.6668, 0.8273], ["O", 0.8334, 0.181, 0.5742], ["Al", 0.1601, 0.99, 0.5763], ["O", 0.8249, 0.6981, 0.4136], ["O", 0.4529, 0.888, 0.8727], ["Al", 0.6448, 0.2524, 0.7083], ["Al", 0.7431, 0.6901, 0.3525], ["O", 0.7548, 0.5514, 0.3181], ["Al", 0.6488, 0.4453, 0.5889], ["O", 0.7045, 0.026, 0.8159], ["O", 0.4288, 0.8691, 0.4728], ["Al", 0.1454, 0.3008, 0.2817], ["Al", 0.2821, 0.7893, 0.8353], ["O", 0.7601, 0.8385, 0.7667], ["O", 0.1315, 0.7787, 0.8727], ["Al", 0.2074, 0.2214, 0.7649], ["Al", 0.8847, 0.1718, 0.5068], ["Al", 0.4354, 0.9948, 0.517], ["Al", 0.9954, 0.4624, 0.445], ["O", 0.5357, 0.1741, 0.4942], ["O", 0.6084, 0.4699, 0.8293], ["Al", 0.6761, 0.9968, 0.424], ["O", 0.0455, 0.0144, 0.5385], ["O", 0.7499, 0.6027, 0.7368], ["O", 0.2348, 0.2764, 0.2306], ["O", 0.261, 0.8634, 0.6759], ["Al", 0.9481, 0.0205, 0.37], ["Al", 0.5986, 0.5129, 0.6971], ["O", 0.8087, 0.3174, 0.3483], ["Al", 0.6578, 0.3381, 0.8411], ["Al", 0.3479, 0.2507, 0.6558], ["Al", 0.9625, 0.6455, 0.8427], ["O", 0.0665, 0.2442, 0.4883], ["O", 0.5262, 0.3273, 0.6874], ["Al", 0.3856, 0.109, 0.7804], ["Al", 0.588, 0.0672, 0.8527], ["Al", 0.8033, 0.4689, 0.3681], ["O", 0.5454, 0.7416, 0.2742], ["O", 0.6976, 0.2197, 0.8902], ["O", 0.8235, 0.4162, 0.6994], ["O", 0.8847, 0.0351, 0.674], ["Al", 0.9296, 0.6694, 0.7198], ["Al", 0.9407, 0.4746, 0.6419], ["O", 0.5969, 0.8438, 0.3867], ["O", 0.6915, 0.4214, 0.4259], ["O", 0.4825, 0.547, 0.7338], ["Al", 0.9305, 0.2525, 0.3491], ["O", 0.7439, 0.4038, 0.2242], ["O", 0.5523, 0.7321, 0.5686], ["Al", 0.4082, 0.902, 0.7213], ["O", 0.2969, 0.2364, 0.4882], ["O", 0.2188, 0.0643, 0.7488], ["Al", 0.903, 0.1629, 0.812], ["Al", 0.2124, 0.5872, 0.5455], ["O", 0.6144, 0.114, 0.4048], ["O", 0.3057, 0.7572, 0.5758], ["Al", 0.4109, 0.6543, 0.7088], ["Al", 0.2358, 0.4897, 0.3778], ["O", 0.602, 0.6727, 0.4649], ["O", 0.8728, 0.7346, 0.8432], ["Al", 0.4474, 0.5311, 0.5894], ["O", 0.5867, 0.2639, 0.5893], ["O", 0.2821, 0.4593, 0.3123], ["Al", 0.467, 0.571, 0.295], ["O", 0.8484, 0.4629, 0.8475], ["O", 0.9293, 0.1871, 0.8808], ["Al", 0.1648, 0.4794, 0.7931], ["Al", 0.4475, 0.4603, 0.8032], ["O", 0.5039, 0.454, 0.2562], ["O", 0.2319, 0.2896, 0.6951], ["O", 0.3887, 0.3326, 0.5915], ["Al", 0.2587, 0.3741, 0.4859], ["O", 0.9803, 0.3428, 0.7847], ["Al", 0.2745, 0.7534, 0.439], ["O", 0.4909, 0.1513, 0.8395], ["Al", 0.4789, 0.8243, 0.5999], ["O", 0.1576, 0.5828, 0.4781], ["Al", 0.6622, 0.159, 0.5941], ["O", 0.0092, 0.1099, 0.7752], ["O", 0.6053, 0.5558, 0.6279], ["O", 0.544, 0.9921, 0.5711], ["Al", 0.4908, 0.6615, 0.4117], ["O", 0.792, 0.7249, 0.5318], ["O", 0.8311, 0.522, 0.5964], ["O", 0.8464, 0.3004, 0.4726], ["O", 0.0407, 0.0029, 0.4215], ["O", 0.1688, 0.8263, 0.4341], ["O", 0.6997, 0.2863, 0.7778], ["O", 0.0766, 0.8047, 0.5844], ["O", 0.5886, 0.4468, 0.5221], ["O", 0.7471, 0.9839, 0.49], ["O", 0.7116, 0.167, 0.6615], ["O", 0.3169, 0.9106, 0.7847], ["O", 0.3865, 0.2773, 0.7852], ["O", 0.3375, 0.4705, 0.4276], ["Al", 0.1876, 0.4177, 0.6753], ["O", 0.5562, 0.5986, 0.3577], ["Al", 0.1702, 0.9523, 0.6951], ["Al", 0.1654, 0.7329, 0.6234], ["Al", 0.6387, 0.1633, 0.3337], ["Al", 0.9909, 0.7193, 0.433], ["H", 0.7939, 0.4856, 0.202], ["H", 0.9582, 0.3733, 0.258], ["H", 0.1949, 0.204, 0.2038], ["H", 0.4153, 0.3772, 0.2406], ["H", 0.4546, 0.8492, 0.9075], ["H", 0.7953, 0.245, 0.8961], ["H", 0.1224, 0.8596, 0.8811], ["H", 0.0226, 0.2503, 0.8936]]}, "structure_after_r2scan": {"lattice_angstrom": [[10.97, 0.0, 0.0], [-5.485, 9.5, 0.0], [0.0, 0.0, 24.936]], "sites_fractional": [["W", 0.1913, 0.6463, 0.0552], ["S", 0.8607, 0.3148, 0.9928], ["S", 0.8589, 0.3141, 0.1179], ["W", 0.3586, 0.9806, 0.0552], ["S", 0.025, 0.6465, 0.992], ["S", 0.0245, 0.6472, 0.1179], ["W", 0.1929, 0.1476, 0.0547], ["S", 0.8599, 0.8152, 0.9908], ["S", 0.8574, 0.8131, 0.117], ["W", 0.3594, 0.4814, 0.054], ["S", 0.0269, 0.1478, 0.9922], ["S", 0.0253, 0.1463, 0.1177], ["W", 0.5257, 0.8141, 0.0546], ["S", 0.1913, 0.4805, 0.9917], ["S", 0.1936, 0.4807, 0.118], ["W", 0.526, 0.3139, 0.0535], ["S", 0.1925, 0.9808, 0.9918], ["S", 0.1916, 0.9806, 0.1178], ["W", 0.6921, 0.648, 0.0531], ["S", 0.3586, 0.3139, 0.9909], ["S", 0.3618, 0.3157, 0.1163], ["W", 0.8588, 0.9806, 0.0543], ["S", 0.5249, 0.6482, 0.9906], ["S", 0.5263, 0.6475, 0.117], ["W", 0.6922, 0.1475, 0.0547], ["S", 0.357, 0.8128, 0.9926], ["S", 0.3591, 0.8136, 0.1179], ["W", 0.8585, 0.4806, 0.0547], ["S", 0.5242, 0.1451, 0.9919], ["S", 0.5261, 0.1486, 0.1177], ["W", 0.025, 0.8139, 0.0545], ["S", 0.6931, 0.4804, 0.9905], ["S", 0.6907, 0.4821, 0.116], ["W", 0.0264, 0.3142, 0.0552], ["S", 0.6922, 0.9814, 0.9913], ["S", 0.6923, 0.9806, 0.1175], ["Al", 0.8698, 0.1749, 0.6472], ["O", 0.8518, 0.1004, 0.3911], ["O", 0.964, 0.5558, 0.4001], ["O", 0.8971, 0.61, 0.4955], ["O", 0.0608, 0.3831, 0.3884], ["Al", 0.6121, 0.8423, 0.7973], ["Al", 0.4367, 0.2492, 0.5321], ["Al", 0.7105, 0.5818, 0.4756], ["Al", 0.873, 0.4315, 0.7755], ["Al", 0.7161, 0.6706, 0.8077], ["Al", 0.6644, 0.257, 0.449], ["O", 0.9999, 0.3287, 0.2754], ["O", 0.9847, 0.8591, 0.7099], ["Al", 0.9055, 0.9635, 0.7306], ["O", 0.0449, 0.1684, 0.3246], ["O", 0.5575, 0.2482, 0.3074], ["O", 0.4652, 0.8222, 0.6695], ["Al", 0.6773, 0.8017, 0.5182], ["O", 0.2105, 0.6193, 0.8395], ["O", 0.816, 0.8671, 0.3316], ["Al", 0.6524, 0.8803, 0.3154], ["O", 0.325, 0.6722, 0.3886], ["O", 0.4568, 0.7996, 0.7626], ["O", 0.2206, 0.5484, 0.7287], ["O", 0.3143, 0.0491, 0.545], ["Al", 0.9026, 0.6808, 0.5594], ["O", 0.0666, 0.5514, 0.5905], ["O", 0.3389, 0.5514, 0.6441], ["Al", 0.6387, 0.4049, 0.2735], ["O", 0.6856, 0.0491, 0.3029], ["O", 0.0054, 0.3512, 0.6569], ["O", 0.2482, 0.3895, 0.8074], ["O", 0.484, 0.096, 0.725], ["O", 0.9919, 0.6236, 0.7755], ["O", 0.3004, 0.4991, 0.5408], ["O", 0.0226, 0.6483, 0.6718], ["Al", 0.1122, 0.1077, 0.479], ["O", 0.2162, 0.0785, 0.6406], ["O", 0.5598, 0.6771, 0.8287], ["O", 0.8277, 0.1812, 0.5749], ["Al", 0.1534, 0.9954, 0.5768], ["O", 0.8233, 0.6956, 0.4146], ["O", 0.4512, 0.8965, 0.8726], ["Al", 0.6421, 0.2587, 0.7094], ["Al", 0.7435, 0.6887, 0.3534], ["O", 0.7546, 0.5497, 0.3192], ["Al", 0.6335, 0.4437, 0.5921], ["O", 0.7032, 0.0336, 0.8166], ["O", 0.4155, 0.8619, 0.4749], ["Al", 0.1476, 0.3015, 0.279], ["Al", 0.2786, 0.796, 0.8362], ["O", 0.7561, 0.8446, 0.7666], ["O", 0.128, 0.7865, 0.8725], ["Al", 0.2048, 0.2277, 0.7657], ["Al", 0.8822, 0.171, 0.5085], ["Al", 0.4258, 0.9934, 0.5164], ["Al", 0.9961, 0.4439, 0.4421], ["O", 0.5275, 0.1716, 0.4929], ["O", 0.604, 0.4777, 0.8309], ["Al", 0.6837, 0.0019, 0.4217], ["O", 0.0427, 0.0269, 0.5391], ["O", 0.7472, 0.6087, 0.7381], ["O", 0.2397, 0.2796, 0.2281], ["O", 0.256, 0.8693, 0.6762], ["Al", 0.952, 0.0218, 0.368], ["Al", 0.5963, 0.5217, 0.6981], ["O", 0.8092, 0.3159, 0.3466], ["Al", 0.6532, 0.3455, 0.8422], ["Al", 0.345, 0.2573, 0.6563], ["Al", 0.958, 0.6532, 0.8435], ["O", 0.0649, 0.2531, 0.4881], ["O", 0.5271, 0.3363, 0.686], ["Al", 0.3818, 0.1148, 0.7811], ["Al", 0.5857, 0.0754, 0.8525], ["Al", 0.799, 0.4635, 0.3691], ["O", 0.5459, 0.7415, 0.2737], ["O", 0.695, 0.2271, 0.8905], ["O", 0.8206, 0.4196, 0.7018], ["O", 0.882, 0.041, 0.6744], ["Al", 0.927, 0.6767, 0.7212], ["Al", 0.9326, 0.4789, 0.6431], ["O", 0.5965, 0.846, 0.3861], ["O", 0.6852, 0.4163, 0.4255], ["O", 0.4796, 0.5544, 0.7351], ["Al", 0.9288, 0.2482, 0.3438], ["O", 0.7541, 0.4066, 0.2258], ["O", 0.5432, 0.7356, 0.5688], ["Al", 0.4034, 0.9078, 0.7217], ["O", 0.2959, 0.2434, 0.489], ["O", 0.2149, 0.0701, 0.7494], ["Al", 0.9013, 0.1689, 0.8133], ["Al", 0.2015, 0.5872, 0.5462], ["O", 0.6146, 0.1134, 0.4039], ["O", 0.2953, 0.7572, 0.5771], ["Al", 0.4062, 0.6603, 0.7097], ["Al", 0.2384, 0.4895, 0.3761], ["O", 0.6004, 0.6762, 0.4654], ["O", 0.87, 0.7438, 0.8435], ["Al", 0.4416, 0.5387, 0.591], ["O", 0.5779, 0.2629, 0.588], ["O", 0.2844, 0.4591, 0.3108], ["Al", 0.4695, 0.5709, 0.2942], ["O", 0.8439, 0.4707, 0.8486], ["O", 0.9296, 0.1929, 0.8818], ["Al", 0.162, 0.4852, 0.7953], ["Al", 0.4435, 0.466, 0.804], ["O", 0.5087, 0.4551, 0.2555], ["O", 0.2294, 0.2961, 0.6959], ["O", 0.3903, 0.3409, 0.5924], ["Al", 0.2586, 0.3815, 0.4867], ["O", 0.9773, 0.3496, 0.7871], ["Al", 0.2671, 0.7482, 0.4386], ["O", 0.4854, 0.157, 0.8408], ["Al", 0.4695, 0.827, 0.6], ["O", 0.1489, 0.5744, 0.4776], ["Al", 0.6555, 0.1604, 0.5942], ["O", 0.0064, 0.1161, 0.7756], ["O", 0.5984, 0.5645, 0.6293], ["O", 0.536, 0.9941, 0.5709], ["Al", 0.4907, 0.6648, 0.4116], ["O", 0.7854, 0.734, 0.5357], ["O", 0.8175, 0.5247, 0.6007], ["O", 0.8418, 0.2942, 0.4717], ["O", 0.0464, 0.0151, 0.4208], ["O", 0.1586, 0.818, 0.4342], ["O", 0.6947, 0.2915, 0.7794], ["O", 0.067, 0.8102, 0.5864], ["O", 0.5858, 0.4492, 0.523], ["O", 0.7449, 0.9872, 0.4891], ["O", 0.7072, 0.1732, 0.6616], ["O", 0.313, 0.9163, 0.7852], ["O", 0.3856, 0.2846, 0.7846], ["O", 0.3379, 0.4744, 0.4279], ["Al", 0.1823, 0.4229, 0.677], ["O", 0.5559, 0.6, 0.3576], ["Al", 0.1666, 0.9591, 0.6953], ["Al", 0.1574, 0.7373, 0.624], ["Al", 0.6389, 0.1621, 0.3325], ["Al", 0.9825, 0.7054, 0.4367], ["H", 0.8115, 0.491, 0.2059], ["H", 0.9633, 0.3777, 0.2549], ["H", 0.1987, 0.2017, 0.2036], ["H", 0.4203, 0.379, 0.2395], ["H", 0.4663, 0.8462, 0.9013], ["H", 0.7936, 0.2551, 0.8958], ["H", 0.1195, 0.8687, 0.8792], ["H", 0.0229, 0.2602, 0.8935]]}, "definitions": "The barrier for holes is the channel's valence edge less the insulator's, and that for electrons is the insulator's conduction edge less the channel's. By our own rule, the glass's valence edge passes over one filled level for every 20 anions, which in oxides usually puts it 0.2 to 0.7 eV under the highest, and with nitrogen can put it further. Its conduction edge passes over up to as many empty levels that are spread over fewer than ten atoms.", "run_times": ["r²SCAN and HSE06 on the channel in our DFT code, 2 runs (3 to 12 atoms): 22 to 28 s each on 16 vCPUs (AMD EPYC, Intel Xeon).", "melt, quench and vibrations of the glass with PET-MAD, 6 runs (125 atoms): 1,840 to 2,189 s each on 4 vCPUs (Intel Xeon).", "r²SCAN relaxation of the glass in our DFT code, 6 runs (125 atoms): 111 to 282 s each on 16 vCPUs (AMD EPYC, Intel Xeon).", "levels of the glass in our DFT code, once with HSE06 and twice with dielectric-dependent PBE0, 6 runs (125 atoms): 141 to 354 s each on 16 vCPUs (AMD EPYC, Intel Xeon).", "melt and quench of the film with PET-MAD, 16 runs (147 atoms): 1,291 to 2,036 s each on 4 vCPUs (AMD EPYC, Intel Xeon).", "relaxation of the sheet on the film with PET-MAD and D3, 16 runs (183 atoms): 324 to 704 s each on 4 vCPUs (AMD EPYC, Intel Xeon).", "r²SCAN+rVV10 relaxation of the stack in our DFT code, 16 runs (183 atoms): 49 to 103 s each on 16 vCPUs (AMD EPYC, Intel Xeon)."]}